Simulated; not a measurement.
{"formula": "Mn3O4F2", "space_group": "P-1", "property": "altermagnetism and spin splitting", "method": {"name": "r²SCAN+U (U = 1.7 eV on Mn)", "program": "dft", "known_error": "Its classing of a given order agreed with a second analysis for all 137 antiferromagnets in our tests, so it is as sure as the calculated order and structure."}, "notes": ["These values belong to the calculated collinear order, which may well not be the real one, and another order would have others.", "The remaining notes are on the crystal's structure and ground state.", "In our tests on oxides, the gap in r²SCAN with a U missed measured ones by 0.5 eV on average, and was about as often too wide as too narrow.", "r²SCAN+U can choose the wrong magnetic order, or give one to a crystal that really has none."], "structure": {"cell": {"a": 5.407, "b": 5.437, "c": 6.884, "alpha": 74.39, "beta": 73.78, "gamma": 75.99}, "sites": [["Mn", "1a", 0, 0, 0], ["Mn", "1b", 0, 0, 0.5], ["Mn", "2i", 0.3057, 0.3451, 0.1735], ["Mn", "2i", 0.3101, 0.3591, 0.6673], ["O", "2i", 0.0362, 0.6521, 0.6649], ["O", "2i", 0.0889, 0.125, 0.7008], ["O", "2i", 0.2118, 0.2569, 0.9603], ["O", "2i", 0.4275, 0.4352, 0.3748], ["F", "2i", 0.337, 0.7091, 0.9819], ["F", "2i", 0.4008, 0.9387, 0.3268]], "relaxed_in": "r²SCAN+U (U = 1.7 eV on Mn)", "starting_structure": "a calculated one from the Materials Project"}, "values": {"is_altermagnet": false, "largest_spin_moment_within_a_sphere_μB": 3.4}, "ground_state": {"method": "r²SCAN+U", "program": "dft", "energy_above_hull_meV_per_atom": 34, "magnetic_order": "antiferromagnetic"}, "notes_on_the_results": {"notes": ["In the calculated order, spins are parallel out to 2.91 Å, and opposed in all of the Mn1–Mn4 pairs at 2.98 Å and in none of the Mn3–Mn3 pairs at 3.11 Å. An element's sites are numbered as they come in the structure. The real crystal's pattern can be another.", "It isn't an altermagnet, since a translation takes one spin's atoms to the other's, which makes the two spins' bands the same at every k-point. None of the orders that were searched is one."]}}